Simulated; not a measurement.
{"formula": "Sr3AcRhO6", "space_group": "R-3c", "property": "relaxed structure and formation energy", "method": {"name": "r²SCAN", "program": "dft", "known_error": "On oxides and halides in our tests, it missed measured formation enthalpies by 0.07 eV per atom and volumes by 1% on average."}, "notes": ["A learned potential took the relaxation's first steps, and DFT finished it. No distortion of lower symmetry was looked for, except any that an order of spins or orbitals brings, so the crystal may be unstable against one.", "The values with spin–orbit coupling rest on a further run, with no atom moved. All the others leave it out.", "The hull is built from a list of measured and predicted phases of these elements, in the same method. Most of those were relaxed by a learned potential and then loosely by DFT, which in a few left the potential's cell as it was.", "In our tests the cohesive energies of 22 transition metals missed by 0.4 eV per atom on average, and a compound carries its elements' errors in proportion.", "The formation energy is relative to fcc Sr (ferromagnetic in r²SCAN, unlike the real metal; the moments lower that metal by about 8 meV per Sr atom), fcc Rh, fcc Ac and O₂ molecules.", "Our list of phases has no other structure of this formula, so none was compared.", "Actinium has no stable isotope, so this crystal is radioactive.", "In our tests on compounds of Rh, Ir, Pd, Pt or Au with oxygen or a halogen, the gap in r²SCAN was typically 30 to 50% narrower than HSE06's, which may itself be too wide."], "structure": {"cell": {"a": 9.835, "c": 11.986}, "sites": [["Sr", "18e", 0.3745, 0, 0.25], ["Rh", "6b", 0, 0, 0], ["Ac", "6a", 0, 0, 0.25], ["O", "36f", 0.0294, 0.1886, 0.3985]], "relaxed_in": "r²SCAN", "before_relaxation": {"source": "a guess, made by putting other elements into another crystal's structure, and relaxing or resizing it with learned potentials", "space_group": "R-3c", "cell": {"a": 9.861, "c": 11.878}, "sites": [["Sr", "18e", 0.3737, 0, 0.25], ["Rh", "6b", 0, 0, 0], ["Ac", "6a", 0, 0, 0.25], ["O", "36f", 0.0281, 0.1878, 0.3976]]}}, "values": {"formation_energy_eV_per_atom": -2.666, "energy_above_hull_meV_per_atom": 36, "cohesive_energy_eV_per_atom": 5.52, "band_gap_eV": 2.21, "gap_is_direct": false, "least_direct_gap_eV": 2.24, "density_g_per_cm3": 6.83, "volume_Å3_per_atom": 15.21, "magnetic_order": "none", "formation_energy_with_spin_orbit_eV_per_atom": -2.669, "band_gap_with_spin_orbit_eV": 2.21, "least_direct_gap_with_spin_orbit_eV": 2.24, "dimensions_of_bonding": 3, "is_polar": false, "nearest_neighbours_Å": {"Rh–O": 2.11, "Ac–O": 2.48, "Sr–O": 2.6}, "neighbours": {"Sr": "8 O at 2.60 to 2.75 Å", "Rh": "6 O at 2.11 Å [RhO₆ octahedron]", "Ac": "6 O at 2.48 Å [distorted AcO₆ trigonal prism]", "O": "1 Rh at 2.11 Å, 1 Ac at 2.48 Å and 4 Sr at 2.60 to 2.75 Å"}, "shortest_distances_of_other_pairs_Å": {"Rh–Ac": 3.0, "Sr–Rh": 3.25, "Sr–Ac": 3.68, "Sr–Sr": 3.68}, "lowest_mixture_of_other_formulas": [{"formula": "Sr4RhO6", "space_group": "R-3c", "share_of_atoms": 0.75, "formation_energy_eV_per_atom": -2.512, "structure_is_from": "the Materials Project"}, {"formula": "Ac2O3", "space_group": "P-3m1", "share_of_atoms": 0.227, "formation_energy_eV_per_atom": -3.6, "structure_is_from": "the Materials Project"}, {"formula": "Rh", "share_of_atoms": 0.023}], "energy_above_that_mixture_meV_per_atom": 36}, "notes_on_the_results": {"notes": ["Through its 8 O, Sr shares faces with 4 Sr and 2 Rh, edges with 4 Sr and 3 Ac, and corners with 4 Sr, 2 Rh and 2 Ac. Through its 6 O, Rh shares faces with 6 Sr and 2 Ac, and corners with 6 Sr. Through its 6 O, Ac shares faces with 2 Rh, edges with 9 Sr, and corners with 6 Sr.", "The relaxed crystal is itself among the listed phases, one built by analogy with a form of Sr₃SmRhO₆.", "No moments survive from a start with parallel spins.", "The band gap is indirect, from the zone-boundary point k = (0.5, 0.5, 0) to a point near k = (0.48, 0.05, 0.25). The least direct gap lies at the zone-boundary point k = (0.5, 0.5, 0). Here k is in the reciprocal axes of the conventional cell."]}, "run_times": {"relaxation_and_ground_state": ["The learned potential PET-MAD, first guess at the structure, which DFT may not use (22 atoms): 10 s on 4 vCPUs (AMD EPYC).", "r²SCAN single point, 3 runs (22 atoms): from 23 s (112 k-points) to 72 s (32 k-points, spin-polarised) on 4 vCPUs (Intel Xeon), summing to 2.0 min.", "r²SCAN relaxation (22 atoms, 32 k-points, 6 steps): 72 s on 4 vCPUs (Intel Xeon).", "r²SCAN single point with band energies, 2 runs (22 atoms, 32 k-points): 13 s (bands at 30 k-points) and 17 s (bands at 43 k-points) on 16 vCPUs (Intel Xeon).", "r²SCAN single point with band energies (22 atoms, 32 k-points, bands at 19 k-points): 55 s on 4 vCPUs (Intel Xeon).", "r²SCAN+SOC single point with band energies (22 atoms, 3×3×3 k-mesh, bands at 11 k-points): 64 s on 16 vCPUs (Intel Xeon).", "Together these used 42 vCPU-minutes."]}}